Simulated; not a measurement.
{"formula": "Rh3CuAl2", "space_group": "P4/mmm", "property": "relaxed structure and formation energy", "method": {"name": "r²SCAN", "program": "dft", "known_error": "On alloys and other crystals with few anions or none in our tests, it missed measured formation enthalpies by 0.05 eV per atom and volumes by 1.5% on average. Its competing phases and elements may have used any of our builds. Put on one zero, their energies agreed within 0.13 meV per atom in nine of ten, but about one magnetic run in fifty ended in another state."}, "notes": ["A learned potential took the relaxation's first steps, and DFT finished it. No distortion of lower symmetry was looked for, except any that an order of spins or orbitals brings, so the crystal may be unstable against one.", "The hull is built from a list of measured and predicted phases of these elements, in the same method. Most of those were relaxed by a learned potential and then loosely by DFT, which in a few left the potential's cell as it was.", "In our tests the cohesive energies of 22 transition metals missed by 0.4 eV per atom on average, and a compound carries its elements' errors in proportion.", "The states at the Fermi level are averaged over about 0.1 eV.", "A label such as Rh1 counts that element's sites, in the structure's order.", "The formation energy is relative to fcc Rh, fcc Cu and fcc Al.", "Our list of phases has no other structure of this formula, so none was compared."], "values": {"formation_energy_eV_per_atom": -0.786, "energy_above_hull_meV_per_atom": 29, "cohesive_energy_eV_per_atom": 5.35, "band_gap_eV": 0.0, "states_at_fermi_level_per_eV_per_atom": 0.43, "unenhanced_sommerfeld_coefficient_mJ_per_K2_per_mol_of_atoms": 1.02, "density_g_per_cm3": 9.05, "volume_Å3_per_atom": 13.03, "magnetic_order": "none", "dimensions_of_bonding": 3, "is_polar": false, "nearest_neighbours_Å": {"Rh–Al": 2.52, "Rh–Cu": 2.59}, "neighbours": {"Rh1": "8 Al at 2.60 Å and 6 Rh (2 at 2.93 and 4 at 2.97 Å)", "Rh2": "4 Al at 2.52 Å, 4 Cu at 2.59 Å and 6 Rh (1 at 2.93, 4 at 2.97 and 1 at 3.02 Å)", "Cu": "8 Rh at 2.59 Å, 2 Al at 2.91 Å and 4 Cu at 2.97 Å", "Al": "8 Rh (4 at 2.52 and 4 at 2.60 Å), 1 Cu at 2.91 Å and 4 Al at 2.97 Å"}, "lowest_mixture_of_other_formulas": [{"formula": "Rh4CuAl3", "space_group": "R-3m", "share_of_atoms": 0.889, "formation_energy_eV_per_atom": -0.917, "structure_is_by_analogy": true}, {"formula": "Cu", "share_of_atoms": 0.056}, {"formula": "Rh", "share_of_atoms": 0.056}], "energy_above_that_mixture_meV_per_atom": 29}, "structure": {"cell": {"a": 2.967, "c": 8.883}, "sites": [["Rh", "1a", 0, 0, 0], ["Rh", "2g", 0, 0, 0.3298], ["Cu", "1d", 0.5, 0.5, 0.5], ["Al", "2h", 0.5, 0.5, 0.1726]], "relaxed_in": "r²SCAN", "before_relaxation": {"source": "a calculated one from the Alexandria database", "space_group": "P4/mmm", "cell": {"a": 2.997, "c": 9}, "sites": [["Rh", "1a", 0, 0, 0], ["Rh", "2g", 0, 0, 0.3278], ["Cu", "1d", 0.5, 0.5, 0.5], ["Al", "2h", 0.5, 0.5, 0.1724]]}}, "notes_on_the_results": {"notes": ["The relaxed crystal is itself among the listed phases, one from Alexandria.", "No lower state came from starting with parallel or opposed spins."]}, "run_times": {"relaxation_and_ground_state": ["The learned potential PET-MAD, first guess at the structure, which DFT may not use (6 atoms): 13 s on 4 vCPUs (AMD EPYC).", "r²SCAN single point, 2 runs (6 atoms): 4 s (128 k-points, spin-polarised) and 5 s (1,152 k-points) on 4 vCPUs.", "r²SCAN relaxation (6 atoms, 486 k-points, 6 steps): 8 s on 4 vCPUs (Intel Xeon 6975P-C).", "r²SCAN single point, 10 runs (light settings): from 6 s (6 atoms, 392 k-points) to 26 s (12 atoms, 200 k-points, spin-polarised) on 4 vCPUs (AMD EPYC), summing to 2.0 min.", "r²SCAN single point with band energies (6 atoms, 588 k-points, bands at 247 k-points): 9 s on 4 vCPUs (AMD EPYC).", "Together these used 11 vCPU-minutes."]}}